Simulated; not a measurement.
{"formula": "MnRh14Ir", "space_group": "P4/mmm", "property": "Mössbauer parameters", "of": {"nucleus": "193Ir"}, "method": {"name": "r²SCAN", "program": "dft", "known_error": "These runs use the DFT code's usual PAW data, as the ground state did."}, "notes": ["The hyperfine field rests on the calculated magnetic order, leaves out its orbital and dipolar parts, which can be as large, and isn't given as a value. It has hardly been tested at this nucleus, and may be several times off.", "Spin–orbit coupling is left out, which can move the gradients at and beside Ir. In our tests it moved some heavy elements' by next to nothing, and Bi's in Bi₂Se₃ by over half.", "The gradients are those of the magnetic state, whose order, uneven filling of the orbitals or slight distortion can give a site a gradient or an asymmetry that the structure's symmetry forbids.", "The remaining notes are on the crystal's structure and ground state.", "r²SCAN can give a metal moments that are too large, or that the real one lacks, and can choose the wrong order."], "values": {"sites": {"Ir": {"isomer_shift_mm_per_s": 0.83, "quadrupole_splitting_mm_per_s": 0.21, "Vzz_1e21_V_per_m2": 1.39, "asymmetry": 0, "Vzz_axis": "along c", "contact_hyperfine_field_T": null}}}, "structure": {"cell": {"a": 5.377, "c": 7.608}, "sites": [["Mn", "1a", 0, 0, 0], ["Rh", "1b", 0, 0, 0.5], ["Rh", "1d", 0.5, 0.5, 0.5], ["Rh", "2e", 0, 0.5, 0.5], ["Rh", "2f", 0, 0.5, 0], ["Rh", "8r", 0.2505, 0.2505, 0.2502], ["Ir", "1c", 0.5, 0.5, 0]], "relaxed_in": "r²SCAN", "starting_structure": "a calculated one from the Alexandria database"}, "ground_state": {"method": "r²SCAN", "program": "dft", "energy_above_hull_meV_per_atom": 6, "magnetic_order": "antiferromagnetic"}, "notes_on_the_results": {"notes": ["The parameters are for atoms at rest. Velocities are for the γ ray of 73 keV. The splitting has the sign of eQVzz, for the ground level's tabulated quadrupole moment Q of +751 mb (Stone, IAEA, INDC(NDS)-0833, 2021).", "At Ir, a coarser mesh of k-points changes the quadrupole splitting by 0.01 mm/s.", "At Ir the calculation gives a contact hyperfine field of zero.", "By Löwdin's projections in the DFT code, Ir's d orbitals hold 7.81 electrons, and dxy + dx²−y² − (dxz + dyz)/2 − dz² is +0.02, with z along the axis of Vzz. These counts move charge from anions to cations, so they compare only between sites with like neighbours, and to about 0.03 electron. A positive imbalance makes Vzz more positive, but uneven p orbitals, which aren't counted, often outweigh it.", "The isomer shift is against Ir metal, from the density at the nucleus by a straight line that is fitted to the measured shifts of 7 sites. So few sites make the known error itself unsure, and five of them are complex ions, which we calculated in salts of our own choice."]}, "run_times": {"this_property": ["r²SCAN single point with electric field gradients (32 atoms, 245 k-points, spin-polarised): 4.3 min on 16 vCPUs (Intel Xeon).", "r²SCAN single point with electric field gradients on a coarser k-mesh as a check (32 atoms, 147 k-points, spin-polarised): 76 s on 16 vCPUs (Intel Xeon).", "r²SCAN single point (32 atoms, 600 k-points, spin-polarised): 2.6 min on 16 vCPUs (AMD EPYC).", "Together these used 2.2 vCPU-hours."]}}